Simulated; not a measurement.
{"formula": "RbBaPO4", "space_group": "Pnma", "property": "spin–orbit splittings at the band edges", "method": {"name": "r²SCAN with spin–orbit coupling", "program": "dft", "known_error": "In our tests on 11 semiconductors with no atom heavier than tellurium, r²SCAN's split-off energies were typically 5% under the measured ones (in Carrier and Wei, arXiv:cond-mat/0403409), while its gaps are usually too narrow, and its spin splittings have had only one test against measurement (Sakano et al., arXiv:1205.3005)."}, "notes": ["The bands, and so the gap, were made self-consistent with spin–orbit coupling, with no atom moved.", "The crystal has an inversion, which with time reversal keeps every level twofold, so no band's spins are split.", "The remaining notes are on the crystal's structure and ground state.", "The gap in r²SCAN is typically 20 to 30% too narrow, by our tests."], "structure": {"cell": {"a": 7.832, "b": 5.734, "c": 10.082}, "sites": [["Rb", "4c", 0.1562, 0.25, 0.0872], ["Ba", "4c", 0.4946, 0.25, 0.8067], ["P", "4c", 0.2319, 0.25, 0.4158], ["O", "4c", 0.0342, 0.25, 0.4168], ["O", "4c", 0.2994, 0.25, 0.5606], ["O", "8d", 0.2042, 0.5285, 0.8436]], "relaxed_in": "r²SCAN", "starting_structure": "a calculated one from the Materials Project"}, "values": {"r²SCAN_gap_without_the_coupling_eV": 5.98, "r²SCAN_gap_with_the_coupling_eV": 5.99, "valence_top_at": "Γ", "conduction_bottom_at": "Γ", "valence_spin_splitting_meV": 0, "valence_spin_splitting_coefficient_α_eV_Å": 0, "conduction_spin_splitting_meV": 0, "conduction_spin_splitting_coefficient_α_eV_Å": 0}, "ground_state": {"method": "r²SCAN", "program": "dft", "energy_above_hull_meV_per_atom": 0, "magnetic_order": "none"}, "notes_on_the_results": {"notes": ["Without the coupling, neither edge is a threefold level that lies clear of the other bands, so no split-off energy is given."]}, "run_times": {"this_property": ["r²SCAN+SOC single point with band energies (28 atoms, 24 k-points, with a search for the band edges over many further k-points): 31 s on 16 vCPUs (AMD EPYC)."]}}